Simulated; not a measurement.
{"formula": "AgInSeS", "space_group": "I2_12_12_1", "property": "second-order optical susceptibility", "method": {"name": "r²SCAN perturbation theory to third order, for the electrons at low frequency with the ions held, on the structure from r²SCAN+rVV10", "program": "The DFT code, with our own scripts for the figures over directions", "known_error": "The error of these figures isn't known, since our tests against measurement counted no such run."}, "notes": ["The response has local fields but no excitons, and keeps r²SCAN's own gap, which is about 0.7 eV on its k-mesh, though a mesh can miss the band edges.", "A direction in square brackets is a lattice vector's.", "The remaining notes are on the crystal's structure and ground state.", "r²SCAN+rVV10 puts Cu's and Ag's filled d levels too high, so such a compound's gap is typically 0.6 to 1.1 eV too narrow, and can close."], "caution": "Some of these results are doubtful; see the notes after them.", "values": {"powder_d_pm_per_V": null, "largest_d_with_pump_and_harmonic_polarised_alike_pm_per_V": null}, "structure": {"cell": {"a": 5.875, "b": 6.081, "c": 11.544}, "sites": [["Ag", "4c", 0, 0.25, 0.1054], ["In", "4c", 0, 0.25, 0.6253], ["Se", "4a", 0.757, 0, 0.25], ["S", "4b", 0.25, 0.9792, 0]], "relaxed_in": "r²SCAN+rVV10", "starting_structure": "a calculated one from the Materials Project"}, "ground_state": {"method": "r²SCAN+rVV10", "program": "dft", "energy_above_hull_meV_per_atom": 5, "magnetic_order": "none"}, "notes_on_the_results": {"notes": ["This run failed a check, so its figures are only in these notes, as calculated, and aren't given as values. In r²SCAN+rVV10 the least direct gap is only 0.61 eV, under our limit of 0.7 eV, below which a response of third order depends strongly on the gap, and may not be converged.", "d = χ⁽²⁾/2 in pm/V, with x, y and z along a, b and c: d₁₄ = +22.0, and symmetry gives the rest.", "Kurtz and Perry's root mean square over orientations, as for a powder, is 18.6 pm/V. With the pump and its harmonic polarised alike, d reaches 25.4 pm/V, along [221].", "The electrons' refractive index at low frequency is 2.711 for light polarised along a, 2.713 along b and 2.727 along c. Miller's ratio, the powder's d over the cube of the mean susceptibility of 6.38, is 0.072 pm/V. The run bounds its own numerical error at 0.09 pm/V in an entry of d.", "A polar vibration, at 4 cm⁻¹, is too near zero to tell whether the crystal would distort."]}, "run_times": {"this_property": ["r²SCAN DFPT Raman tensors and χ⁽²⁾ with their ground state (8 atoms, 4×4×4 k-mesh, 7×7×7 k-mesh for the density and further k-points of its own for the field's response): 6.9 min on 16 vCPUs (AMD EPYC)."]}}